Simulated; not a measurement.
{"subject": "A step of wet etching: the Cd–Se bond of Cd(OH)(H₂O)₂–SeH, attacked in water by H₃PO₄, with 3 further water molecules", "context": "The cluster is a free molecule that stands for one site of CdSe, with no lattice to hold it. A metal starts with at most four neighbours here, fewer than it has in many solids, and so may react far more easily than its film. Its levels include its uptake of water, which is taken to be fast, so they aren't like for like with a nonmetal's. It can take up only the case's own few waters, which it shares with any second metal, so it may still have too few. The etchant is met in hot phosphoric acid. Clusters and etchants are crossed systematically, so this needn't be a workable etch, and one step's rate isn't a film's etch rate.", "cluster_smiles": "[OH][Cd:1](<-[OH2])(<-[OH2])[SeH:2]", "etchant_smiles": "[OH:3]P(O)(O)=O", "numbered_atoms": "1 is the centre, 2 leaves it, and 3 or an atom like it attacks. Protons on N, O, S and halogens are free to move, so the names are of the starting forms.", "total_charge": 0, "method": {"search": "A learned potential (OrbMol-v2), with a correction for the solvent that we fitted to DFT, searched at random for the complexes, intermediates and saddles, with protons passing directly or by way of the other molecules. It kept only paths on which the named etchant breaks the named bond, though a water may bind the centre too, and which leave the cluster's other bonds whole. So an attack by another of the molecules, on another bond or on a capping group may be faster. Most of that search ran on a quicker network that we taught to copy the potential, which then refined the lowest. A second search tried more of the waters on each metal, and other ways of sharing them and their protons, at the minima and saddles of the likelier paths, and a third did so again at those that then seemed to decide the barrier. DFT converged those that seemed clearly lower, and ωB97M-V chose among them. B3LYP-D4 binds each of a metal's ligands about 10 kJ/mol more weakly than ωB97M-V. That, and its liking for H₃O⁺, were then allowed for in choosing those forms, the paths and the side wells. All structures are closed shells, so no path by way of radicals, or of the solid's own electrons and holes, was searched.", "structures_and_vibrations": "B3LYP-D4 in PySCF, in a C-PCM continuum of water with SMD's radii (but at least 2 Å for metals), then converged the lowest candidates, followed each saddle downhill to both its ends by relaxations in short steps, and gave the vibrations, by differences of its forces. Its basis is def2-SVP on H to F, and def2-TZVP on heavier atoms without the main groups' f functions, with diffuse functions on N, chalcogens and halogens. Every structure, vibration and energy here is from DFT or beyond. ", "energies": "Final energies are single points by PySCF, in the def2-TZVPD basis with density fitting, in SMD's continuum of water at 25 °C, with SMD18's radii for Br and I and at least 2 Å for each metal. Elements past Kr have def2's scalar-relativistic core potentials, and there is no other relativity, no spin–orbit coupling and no counterpoise correction. The second continuum is C-PCM, with 1.2 times the van der Waals radii (1.32 Å for H, and at least 2.4 Å for metals) and no surface tensions. The values in a vacuum are on the same structures. There most ions with two or more negative charges don't bind their last electrons, which only the basis holds in. CCSD(T) is a composite estimate of its basis limit in a vacuum, with ωB97M-V's solvation energy added: Hartree–Fock in quadruple zeta, MP2's correlation extrapolated from triple and quadruple zeta (both by PySCF), and Psi4's DLPNO-CCSD(T) less its local MP2 in triple zeta, with its normal cut-offs, but for a tight one on pairs and looser ones on triples. The bases are jun-cc-pV(n+d)Z for H, B to F and Al to Cl, cc-pwCVnZ for the d block, and aug-cc-pwCVnZ less its highest diffuse shell for the heavier p block, with core potentials from Cu on. The d block's outer cores and the heavier p block's d shells are correlated, and other cores are frozen. On 14 small reactions of ours, the local approximation was 0.014 eV (0.6% of their mean size) from canonical CCSD(T) on average, and at most 0.04 eV (3%), and bound every complex a little too weakly.", "charges_and_bond_orders": "Charges, Wiberg's bond orders (both in intrinsic atomic orbitals) and frontier levels are ωB97M-V's in SMD. Atoms are numbered by their lines in that point's own structure, and angles are in degrees.", "free_energies": "A free energy adds to each method's energy the zero-point and thermal terms of a rigid rotor and harmonic oscillator, with Grimme's free-rotor entropy for soft modes, at 1 mol/L. Each state is the lowest arrangement that was found for it, with no symmetry number or entropy of conformers, so values are for one bond. Changes of conformer and of hydrogen bonds, the moves of protons away from an intermediate's centre or within the reactants' and products' complexes, and a metal's uptake of water are all taken to be fast.", "barriers_and_rates": "The barrier is the largest rise in free energy along the path, from the separate reactants, their complex, or any intermediate that is reached before that rise's top. B3LYP-D4, with estimated thermal terms, judges which minima off the path are so reached. But where such a minimum seemed deep enough to raise the barrier, and its way in lay within about 30 kJ/mol of that top, ωB97M-V at 25 °C settles it for all methods. Every method's barrier is along the path that is lowest by ωB97M-V, which needn't be its own lowest. Rates are Eyring's, with no tunnelling or recrossing. The continuum is that of pure water at 25 °C at every temperature, which is a rough stand-in for a hot or concentrated bath, and its own entropy is counted in the energy. Bringing molecules together costs a gas's entropy here, so a barrier from the separate reactants probably grows too fast with temperature, by roughly 15 kJ/mol in 100 K, and these rates give no reliable activation energy."}, "known_errors": "These calculations missed their check against measurements, in every method. On 31 measured rates of molecules in water, ωB97M-V's barriers are 13 kJ/mol (17%) off on average, which is over a hundredfold in rate. It orders 49 of 53 clearly different pairs of molecules' rates rightly, but its differences are about as far off as the measured ones are large. Against 19 etch rates of Si, Ge and their compounds, each taken as one site's barrier, it's 27 kJ/mol (30%) off, and orders only 16 of 21 clear pairs rightly, so it doesn't predict selectivities. Its 22 activation energies are 30 kJ/mol (51%) too low on average. No molecule tested an oxidation, fluoride's attack on Si, or any bond of Si or Ge but Si–O, and nothing tested HfO₂, ZrO₂, a low-k film or any III–V compound but AlN. For metals, ωB97M-V's barriers are 15 kJ/mol (29%) too low on average for eight exchanges on dissolved Al and Ga. Against nine etch rates of metals' oxides they are 44 (54%) too low, and order only 8 of 14 clear pairs rightly. In our own tests, three new searches in place of the one, with an earlier and less thorough way of following them up, moved 102 barriers by 4 kJ/mol (6%) on average, 13 of them by over 10, and by at most 26. Converging and vibrating the structures again in a triple-zeta basis on every atom moved 21 smaller cases' barriers by 1.2 kJ/mol (1.4%) on average, and by at most 4. The forces leave out the grid's response. Adding it, on a finer grid, moved 34 structures' free energies by 0.3 kJ/mol on average (0.4% of a typical barrier), and by at most 3.", "separate_reactants": {"about": "The zero of every level is the cluster alone at 1 mol/L, and the etchant together with its waters at 1 mol/L, each in the continuum. Its metal has taken up no more water there, so the other levels include any that it then binds.", "cluster": {"centre": "Cd2", "centre's_charge": 1.43, "centre's_neighbours": [{"atoms": "Cd2–Se5", "group": "SeH, which leaves", "length_ang": 2.551, "bond_order": 0.45, "charge": -0.75}, {"atoms": "Cd2–O1", "group": "OH", "length_ang": 2.111, "bond_order": 0.25, "charge": -1.2, "hydrogen_bonds_accepted": 0, "angle_from_the_leaving_atom": 150}, {"atoms": "Cd2–O3", "group": "OH₂", "length_ang": 2.425, "bond_order": 0.06, "charge": -0.81, "hydrogen_bonds_accepted": 0, "angle_from_the_leaving_atom": 106}, {"atoms": "Cd2–O4", "group": "OH₂", "length_ang": 2.416, "bond_order": 0.06, "charge": -0.81, "hydrogen_bonds_accepted": 0, "angle_from_the_leaving_atom": 107}], "highest_filled_eV": -8.669, "lowest_empty_eV": 0.51, "imaginary_modes_counted_as_real_per_cm": ["85i", "64i"]}, "etchant_with_its_waters": {"molecules": "H₃PO₄ + 3 H₂O", "highest_filled_eV": -11.023, "imaginary_modes_counted_as_real_per_cm": ["14i"]}}, "mechanism": "direct: no adduct of the new group was found to lie on the path", "lowest_path_found": [{"point": "the reactants' complex", "molecules": "CdSeH₉O₄⁺ + H₂PO₄⁻ + 2 H₂O", "free_energy_at_25_C_kJ_per_mol": {"ωB97M-V": -57.5, "PBE0-D3(BJ)": -60.0, "r²SCAN-D4": -64.8, "LC-ωPBE-D3(BJ)": -55.8, "ωB97M-V in C-PCM": -66.6}, "energy_without_thermal_terms_by_ωB97M-V_kJ_per_mol": -139.9, "centre": "Cd2", "centre's_charge": 1.47, "centre's_neighbours": [{"atoms": "Cd2–Se5", "group": "SeH, which leaves", "length_ang": 2.574, "bond_order": 0.43, "charge": -0.77}, {"atoms": "Cd2–O1", "group": "OH₂", "length_ang": 2.34, "bond_order": 0.1, "charge": -0.82, "hydrogen_bonds_accepted": 0, "angle_from_the_leaving_atom": 128}, {"atoms": "Cd2–O3", "group": "OH₂", "length_ang": 2.397, "bond_order": 0.08, "charge": -0.83, "hydrogen_bonds_accepted": 0, "angle_from_the_leaving_atom": 106}, {"atoms": "Cd2–O4", "group": "OH₂", "length_ang": 2.416, "bond_order": 0.08, "charge": -0.83, "hydrogen_bonds_accepted": 0, "angle_from_the_leaving_atom": 104}, {"atoms": "Cd2–O13", "group": "OH₂", "length_ang": 2.328, "bond_order": 0.1, "charge": -0.83, "hydrogen_bonds_accepted": 0, "angle_from_the_leaving_atom": 125}], "imaginary_modes_counted_as_real_per_cm": ["5i"]}, {"point": "saddle 1", "what": "Between the two ends of its descents, Cd2–O3 forms, Cd2–O6 forms and Cd2–Se5 breaks.", "unstable_mode_per_cm": "66i", "that_mode_mostly_changes": ["Cd2–Se5"], "free_energy_at_25_C_kJ_per_mol": {"ωB97M-V": -14.8, "PBE0-D3(BJ)": -2.6, "r²SCAN-D4": -16.0, "LC-ωPBE-D3(BJ)": -8.1, "ωB97M-V in C-PCM": -23.3}, "energy_without_thermal_terms_by_ωB97M-V_kJ_per_mol": -84.4, "centre": "Cd2", "centre's_charge": 1.57, "centre's_neighbours": [{"atoms": "Cd2–Se5", "group": "SeH, which leaves", "length_ang": 3.315, "bond_order": 0.08, "charge": -0.79}, {"atoms": "Cd2–O1", "group": "OH₂", "length_ang": 2.396, "bond_order": 0.09, "charge": -0.8, "hydrogen_bonds_accepted": 0, "angle_from_the_leaving_atom": 118}, {"atoms": "Cd2–O3", "group": "OH₂", "length_ang": 2.385, "bond_order": 0.1, "charge": -0.81, "hydrogen_bonds_accepted": 0, "angle_from_the_leaving_atom": 68}, {"atoms": "Cd2–O4", "group": "OH₂", "length_ang": 2.334, "bond_order": 0.12, "charge": -0.83, "hydrogen_bonds_accepted": 0, "angle_from_the_leaving_atom": 74}, {"atoms": "Cd2–O6", "group": "O(P)", "length_ang": 2.292, "bond_order": 0.12, "charge": -1.12, "hydrogen_bonds_accepted": 0, "angle_from_the_leaving_atom": 75}, {"atoms": "Cd2–O11", "group": "OH₂", "length_ang": 2.423, "bond_order": 0.08, "charge": -0.8, "hydrogen_bonds_accepted": 0, "angle_from_the_leaving_atom": 134}, {"atoms": "Cd2–O13", "group": "OH₂", "length_ang": 2.447, "bond_order": 0.08, "charge": -0.82, "hydrogen_bonds_accepted": 0, "angle_from_the_leaving_atom": 140}], "other_imaginary_modes_counted_as_real_per_cm": ["19i"]}, {"point": "the products' complex", "molecules": "CdH₁₂PO₉⁺ + SeH⁻ + H₂O", "free_energy_at_25_C_kJ_per_mol": {"ωB97M-V": -22.8, "PBE0-D3(BJ)": -14.2, "r²SCAN-D4": -25.2, "LC-ωPBE-D3(BJ)": -19.9, "ωB97M-V in C-PCM": -29.9}, "energy_without_thermal_terms_by_ωB97M-V_kJ_per_mol": -93.2, "centre": "Cd2", "centre's_charge": 1.59, "centre's_neighbours": [{"atoms": "Cd2–Se5", "group": "SeH, which leaves", "length_ang": 4.281, "bond_order": 0, "charge": -0.79}, {"atoms": "Cd2–O1", "group": "OH₂", "length_ang": 2.359, "bond_order": 0.1, "charge": -0.82, "hydrogen_bonds_accepted": 0}, {"atoms": "Cd2–O3", "group": "OH₂", "length_ang": 2.354, "bond_order": 0.1, "charge": -0.8, "hydrogen_bonds_accepted": 0}, {"atoms": "Cd2–O4", "group": "OH₂", "length_ang": 2.345, "bond_order": 0.11, "charge": -0.81, "hydrogen_bonds_accepted": 0}, {"atoms": "Cd2–O10", "group": "O(P)", "length_ang": 2.281, "bond_order": 0.12, "charge": -1.12, "hydrogen_bonds_accepted": 0}, {"atoms": "Cd2–O12", "group": "OH₂", "length_ang": 2.357, "bond_order": 0.1, "charge": -0.8, "hydrogen_bonds_accepted": 0}, {"atoms": "Cd2–O13", "group": "OH₂", "length_ang": 2.321, "bond_order": 0.12, "charge": -0.83, "hydrogen_bonds_accepted": 0}]}], "barrier": {"at_25_C_kJ_per_mol": {"ωB97M-V": 43.5, "PBE0-D3(BJ)": 57.4, "r²SCAN-D4": 48.8, "LC-ωPBE-D3(BJ)": 47.7, "ωB97M-V in C-PCM": 49.2}, "range_over_the_methods_kJ_per_mol": 13.9, "that_range_as_percent_of_ωB97M-V's_barrier": 32, "by_ωB97M-V_it_runs": "from intermediate 1, a side well that is reached more easily than that top, to saddle 1", "its_parts_by_ωB97M-V_kJ_per_mol": {"energy_in_a_vacuum": 95.3, "the_continuum": -37.9, "zero_point_energy": -9.7, "thermal_enthalpy": 3.5, "minus_T_times_entropy": -7.8}, "the_same_rise_by_the_structures'_B3LYP-D4_kJ_per_mol": 62.3}, "rates": [{"celsius": 25, "barrier_by_ωB97M-V_kJ_per_mol": 43.5, "log10_of_the_rate_per_second_with_1_mol_per_L_of_etchant": {"ωB97M-V": 5.2, "PBE0-D3(BJ)": 2.7, "r²SCAN-D4": 4.2, "LC-ωPBE-D3(BJ)": 4.4, "ωB97M-V in C-PCM": 4.2}}, {"celsius": 80, "barrier_by_ωB97M-V_kJ_per_mol": 42.3, "log10_of_the_rate_per_second_with_1_mol_per_L_of_etchant": {"ωB97M-V": 6.6, "PBE0-D3(BJ)": 4.5, "r²SCAN-D4": 5.8, "LC-ωPBE-D3(BJ)": 6.0, "ωB97M-V in C-PCM": 5.8}}, {"celsius": 160, "barrier_by_ωB97M-V_kJ_per_mol": 40.6, "log10_of_the_rate_per_second_with_1_mol_per_L_of_etchant": {"ωB97M-V": 8.1, "PBE0-D3(BJ)": 6.3, "r²SCAN-D4": 7.4, "LC-ωPBE-D3(BJ)": 7.5, "ωB97M-V in C-PCM": 7.4}}], "another_path": {"mechanism": "binding first: the metal takes a new group, beside its waters or in place of one, and the bond breaks afterwards", "points": ["the reactants' complex", {"point": "saddle 2", "what": "Between the two ends of its descents, Cd2–O10 forms.", "unstable_mode_per_cm": "46i", "that_mode_mostly_changes": ["Cd2–O10"], "free_energy_at_25_C_kJ_per_mol": {"ωB97M-V": -40.0, "PBE0-D3(BJ)": -38.9, "r²SCAN-D4": -45.2, "LC-ωPBE-D3(BJ)": -37.0, "ωB97M-V in C-PCM": -50.5}, "energy_without_thermal_terms_by_ωB97M-V_kJ_per_mol": -122.5, "centre": "Cd2", "centre's_charge": 1.47, "centre's_neighbours": [{"atoms": "Cd2–Se5", "group": "SeH, which leaves", "length_ang": 2.594, "bond_order": 0.41, "charge": -0.71}, {"atoms": "Cd2–O1", "group": "OH₂", "length_ang": 2.421, "bond_order": 0.08, "charge": -0.84, "hydrogen_bonds_accepted": 0, "angle_from_the_leaving_atom": 96}, {"atoms": "Cd2–O3", "group": "OH₂", "length_ang": 2.319, "bond_order": 0.11, "charge": -0.83, "hydrogen_bonds_accepted": 0, "angle_from_the_leaving_atom": 160}, {"atoms": "Cd2–O4", "group": "OH₂", "length_ang": 2.452, "bond_order": 0.07, "charge": -0.83, "hydrogen_bonds_accepted": 0, "angle_from_the_leaving_atom": 106}, {"atoms": "Cd2–O10", "group": "O(P)", "length_ang": 2.776, "bond_order": 0.03, "charge": -1.09, "hydrogen_bonds_accepted": 1, "angle_from_the_leaving_atom": 90}, {"atoms": "Cd2–O13", "group": "OH₂", "length_ang": 2.391, "bond_order": 0.08, "charge": -0.81, "hydrogen_bonds_accepted": 0, "angle_from_the_leaving_atom": 112}]}, {"point": "intermediate 1", "what": "an intermediate with the bond whole, and a new group other than water on the metal", "molecules": "CdSeH₉PO₇ + 3 H₂O", "free_energy_at_25_C_kJ_per_mol": {"ωB97M-V": -58.3, "PBE0-D3(BJ)": -59.2, "r²SCAN-D4": -63.4, "LC-ωPBE-D3(BJ)": -55.9, "ωB97M-V in C-PCM": -72.5}, "energy_without_thermal_terms_by_ωB97M-V_kJ_per_mol": -141.8, "centre": "Cd2", "centre's_charge": 1.46, "centre's_neighbours": [{"atoms": "Cd2–Se5", "group": "SeH, which leaves", "length_ang": 2.57, "bond_order": 0.43, "charge": -0.77}, {"atoms": "Cd2–O1", "group": "OH₂", "length_ang": 2.437, "bond_order": 0.08, "charge": -0.82, "hydrogen_bonds_accepted": 0, "angle_from_the_leaving_atom": 104}, {"atoms": "Cd2–O3", "group": "OH₂", "length_ang": 2.304, "bond_order": 0.11, "charge": -0.85, "hydrogen_bonds_accepted": 0, "angle_from_the_leaving_atom": 129}, {"atoms": "Cd2–O8", "group": "O(P)", "length_ang": 2.278, "bond_order": 0.1, "charge": -1.09, "hydrogen_bonds_accepted": 1, "angle_from_the_leaving_atom": 131}, {"atoms": "Cd2–O12", "group": "OH₂", "length_ang": 2.514, "bond_order": 0.06, "charge": -0.78, "hydrogen_bonds_accepted": 1, "angle_from_the_leaving_atom": 95}]}, {"point": "saddle 3", "what": "Between the two ends of its descents, Cd2–O13 forms and Cd2–Se5 breaks.", "unstable_mode_per_cm": "68i", "that_mode_mostly_changes": ["Cd2–Se5"], "free_energy_at_25_C_kJ_per_mol": {"ωB97M-V": -12.6, "PBE0-D3(BJ)": -0.2, "r²SCAN-D4": -13.6, "LC-ωPBE-D3(BJ)": -5.7, "ωB97M-V in C-PCM": -22.2}, "energy_without_thermal_terms_by_ωB97M-V_kJ_per_mol": -83.7, "centre": "Cd2", "centre's_charge": 1.57, "centre's_neighbours": [{"atoms": "Cd2–Se5", "group": "SeH, which leaves", "length_ang": 3.314, "bond_order": 0.08, "charge": -0.79}, {"atoms": "Cd2–O1", "group": "OH₂", "length_ang": 2.418, "bond_order": 0.08, "charge": -0.8, "hydrogen_bonds_accepted": 0, "angle_from_the_leaving_atom": 131}, {"atoms": "Cd2–O3", "group": "OH₂", "length_ang": 2.454, "bond_order": 0.08, "charge": -0.82, "hydrogen_bonds_accepted": 0, "angle_from_the_leaving_atom": 140}, {"atoms": "Cd2–O4", "group": "OH₂", "length_ang": 2.343, "bond_order": 0.11, "charge": -0.82, "hydrogen_bonds_accepted": 0, "angle_from_the_leaving_atom": 74}, {"atoms": "Cd2–O6", "group": "O(P)", "length_ang": 2.282, "bond_order": 0.13, "charge": -1.12, "hydrogen_bonds_accepted": 0, "angle_from_the_leaving_atom": 76}, {"atoms": "Cd2–O11", "group": "OH₂", "length_ang": 2.406, "bond_order": 0.09, "charge": -0.8, "hydrogen_bonds_accepted": 0, "angle_from_the_leaving_atom": 125}, {"atoms": "Cd2–O13", "group": "OH₂", "length_ang": 2.381, "bond_order": 0.1, "charge": -0.81, "hydrogen_bonds_accepted": 0, "angle_from_the_leaving_atom": 67}], "other_imaginary_modes_counted_as_real_per_cm": ["19i"]}, "the products' complex"], "barrier_at_25_C_kJ_per_mol": {"ωB97M-V": 45.7, "PBE0-D3(BJ)": 59.8, "r²SCAN-D4": 51.2, "LC-ωPBE-D3(BJ)": 50.2, "ωB97M-V in C-PCM": 50.2}}, "other_minima": [{"point": "intermediate 2", "what": "an intermediate with the bond whole, and a new group other than water on the metal", "molecules": "CdSeH₉PO₇ + 3 H₂O", "free_energy_at_25_C_kJ_per_mol": {"ωB97M-V": -41.4, "PBE0-D3(BJ)": -43.4, "r²SCAN-D4": -45.0, "LC-ωPBE-D3(BJ)": -38.4, "ωB97M-V in C-PCM": -49.2}, "energy_without_thermal_terms_by_ωB97M-V_kJ_per_mol": -128.0, "centre": "Cd2", "centre's_charge": 1.46, "centre's_neighbours": [{"atoms": "Cd2–Se5", "group": "SeH, which leaves", "length_ang": 2.564, "bond_order": 0.44, "charge": -0.76}, {"atoms": "Cd2–O1", "group": "OH₂", "length_ang": 2.291, "bond_order": 0.12, "charge": -0.85, "hydrogen_bonds_accepted": 0, "angle_from_the_leaving_atom": 126}, {"atoms": "Cd2–O3", "group": "OH₂", "length_ang": 2.391, "bond_order": 0.09, "charge": -0.82, "hydrogen_bonds_accepted": 0, "angle_from_the_leaving_atom": 117}, {"atoms": "Cd2–O4", "group": "OH₂", "length_ang": 2.315, "bond_order": 0.1, "charge": -0.84, "hydrogen_bonds_accepted": 0, "angle_from_the_leaving_atom": 119}, {"atoms": "Cd2–O9", "group": "OH(P)", "length_ang": 2.609, "bond_order": 0.04, "charge": -0.9, "hydrogen_bonds_accepted": 0, "angle_from_the_leaving_atom": 95}]}, {"point": "intermediate 3", "what": "an intermediate with the bond whole, and a new group other than water on the metal", "molecules": "CdSeH₉PO₇ + 3 H₂O", "free_energy_at_25_C_kJ_per_mol": {"ωB97M-V": -44.4, "PBE0-D3(BJ)": -42.7, "r²SCAN-D4": -48.5, "LC-ωPBE-D3(BJ)": -42.5, "ωB97M-V in C-PCM": -54.9}, "energy_without_thermal_terms_by_ωB97M-V_kJ_per_mol": -116.5, "centre": "Cd2", "centre's_charge": 1.48, "centre's_neighbours": [{"atoms": "Cd2–Se5", "group": "SeH, which leaves", "length_ang": 2.616, "bond_order": 0.38, "charge": -0.73}, {"atoms": "Cd2–O1", "group": "OH₂", "length_ang": 2.39, "bond_order": 0.09, "charge": -0.8, "hydrogen_bonds_accepted": 0, "angle_from_the_leaving_atom": 171}, {"atoms": "Cd2–O3", "group": "OH₂", "length_ang": 2.416, "bond_order": 0.08, "charge": -0.81, "hydrogen_bonds_accepted": 0, "angle_from_the_leaving_atom": 96}, {"atoms": "Cd2–O4", "group": "OH₂", "length_ang": 2.349, "bond_order": 0.1, "charge": -0.83, "hydrogen_bonds_accepted": 0, "angle_from_the_leaving_atom": 106}, {"atoms": "Cd2–O8", "group": "O(P)", "length_ang": 2.507, "bond_order": 0.06, "charge": -1.13, "hydrogen_bonds_accepted": 0, "angle_from_the_leaving_atom": 97}, {"atoms": "Cd2–O9", "group": "O(P)", "length_ang": 2.522, "bond_order": 0.05, "charge": -1.09, "hydrogen_bonds_accepted": 1, "angle_from_the_leaving_atom": 106}], "imaginary_modes_counted_as_real_per_cm": ["50i"]}], "ways_into_side_wells": [{"from": "intermediate 1", "to": "intermediate 3", "point": "saddle 4", "what": "Between the two ends of its descents, Cd2–O8 forms and H25 moves from O8 to O13.", "unstable_mode_per_cm": "561i", "that_mode_mostly_changes": ["O8–H25", "O13–H25"], "free_energy_at_25_C_kJ_per_mol": {"ωB97M-V": -31.0, "PBE0-D3(BJ)": -42.2, "r²SCAN-D4": -45.0, "LC-ωPBE-D3(BJ)": -34.4, "ωB97M-V in C-PCM": -33.5}, "energy_without_thermal_terms_by_ωB97M-V_kJ_per_mol": -102.9, "centre": "Cd2", "centre's_charge": 1.47, "centre's_neighbours": [{"atoms": "Cd2–Se5", "group": "SeH, which leaves", "length_ang": 2.572, "bond_order": 0.44, "charge": -0.71}, {"atoms": "Cd2–O1", "group": "OH₂", "length_ang": 2.394, "bond_order": 0.08, "charge": -0.82, "hydrogen_bonds_accepted": 0, "angle_from_the_leaving_atom": 106}, {"atoms": "Cd2–O3", "group": "OH₂", "length_ang": 2.274, "bond_order": 0.12, "charge": -0.83, "hydrogen_bonds_accepted": 0, "angle_from_the_leaving_atom": 134}, {"atoms": "Cd2–O8", "group": "O(P)", "length_ang": 2.372, "bond_order": 0.07, "charge": -1.01, "hydrogen_bonds_accepted": 1, "angle_from_the_leaving_atom": 117}, {"atoms": "Cd2–O9", "group": "O(P)", "length_ang": 2.512, "bond_order": 0.06, "charge": -1.1, "hydrogen_bonds_accepted": 1, "angle_from_the_leaving_atom": 105}], "other_changing_bonds": [{"atoms": "O8–H25", "length_ang": 1.223, "bond_order": 0.4}, {"atoms": "O13–H25", "length_ang": 1.189, "bond_order": 0.43}]}], "net_reaction": {"about": "That bond's reaction with the neutral reagent, between separate molecules in the continuum with no explicit water, each at 1 mol/L but for water, which is pure. The form of O=P(O)(O)[O][Cd]([OH])(<-[OH2])<-[OH2] that is used has O(P) and OH₂(Cd) in place of the named form's OH(Cd) and OH(P), since none was found that is clearly lower by ωB97M-V. Against eight measured equilibria, ωB97M-V's net reactions are 28 kJ/mol (109%) too favourable for the four in which HF replaces a borate's OH, and 6 (47%) off on average for the rest.", "smiles": "O=P(O)(O)O + [OH][Cd](<-[OH2])(<-[OH2])[SeH] >> O=P(O)(O)[O][Cd]([OH])(<-[OH2])<-[OH2] + [SeH2]", "free_energy_at_25_C_kJ_per_mol": {"ωB97M-V": 7.7, "PBE0-D3(BJ)": 13.6, "r²SCAN-D4": 9.0, "LC-ωPBE-D3(BJ)": 2.9, "CCSD(T)": 11.8, "ωB97M-V in C-PCM": 30.6}, "energy_without_thermal_terms_by_ωB97M-V_kJ_per_mol": -12.0}, "other_saddles_or_held_points": {"about": "These are the structures' own B3LYP-D4 energies, with no thermal terms, above the reactants' complex. None is on the paths above.", "list": [{"between": ["the reactants' complex", "intermediate 2"], "is_a_saddle": false, "energy_kJ_per_mol": 11.1, "changing_bonds_ang": ["Cd–O 3.70"]}, {"between": ["intermediate 3", "an intermediate with the bond whole, and a new group other than water on the metal"], "is_a_saddle": true, "energy_kJ_per_mol": 29.1, "changing_bonds_ang": ["O–H 1.22", "O–H 1.19"]}, {"between": ["the products' complex", "intermediate 2"], "is_a_saddle": true, "energy_kJ_per_mol": 83.7, "changing_bonds_ang": ["Cd–Se 3.56"]}, {"between": ["the products' complex", "intermediate 3"], "is_a_saddle": false, "energy_kJ_per_mol": 87.7, "changing_bonds_ang": ["Cd–Se 4.24"]}]}, "starts_in_the_search": 8990, "series": ["Cd(OH)(H₂O)₂ bound to a chalcogen, in which what changes is the group that leaves", "Cd(OH)(H₂O)₂–SeH with each etchant"], "structures_ang": {"the separate cluster": ["O -1.978 -0.094 1.441", "Cd -0.299 -0.751 0.345", "O 1.043 1.238 0.693", "O -1.027 0.287 -1.712", "Se 1.343 -2.600 -0.281", "H -2.199 -0.763 2.105", "H 0.652 1.797 1.385", "H 1.923 1.005 1.032", "H -1.322 1.201 -1.564", "H -0.291 0.363 -2.340", "H 2.155 -1.682 -1.102"], "the reactants' complex": ["O 1.160 -0.942 1.221", "Cd 0.382 -2.300 -0.518", "O 1.995 -0.986 -1.708", "O -1.465 -2.439 1.033", "Se 0.984 -4.756 -1.000", "O -1.353 1.249 -0.353", "P -1.617 1.312 1.134", "O -0.955 2.620 1.746", "O -3.174 1.553 1.415", "O -1.232 0.094 1.934", "O 1.645 2.654 1.341", "O 1.218 1.552 -1.140", "O -1.201 -1.050 -1.680", "H 0.356 -0.477 1.572", "H 1.744 -0.033 -1.582", "H 1.932 -1.149 -2.662", "H -2.289 -2.614 0.552", "H -1.548 -1.512 1.378", "H 2.115 -4.396 -1.874", "H 1.730 -0.239 0.870", "H 0.049 2.655 1.632", "H -3.576 2.252 0.872", "H 1.654 2.254 0.438", "H 2.093 2.010 1.911", "H 0.251 1.479 -0.921", "H 1.280 2.199 -1.860", "H -0.868 -0.809 -2.559", "H -1.309 -0.184 -1.192"], "saddle 1": ["O 0.657 -0.143 3.052", "Cd 0.765 0.154 0.677", "O 3.040 -0.438 1.086", "O 0.853 0.951 -1.515", "Se 1.752 -2.419 -1.166", "O -0.963 -1.346 0.797", "P -2.046 -1.383 -0.257", "O -1.430 -1.945 -1.615", "O -3.173 -2.448 0.148", "O -2.777 -0.095 -0.513", "O 1.774 2.272 1.283", "O -1.638 1.525 -2.380", "O -1.151 1.656 0.919", "H 1.035 0.621 3.515", "H 3.144 -0.806 1.979", "H 3.037 -1.217 0.482", "H -0.054 1.171 -1.869", "H 1.138 0.168 -2.016", "H 2.383 -1.753 -2.322", "H -0.270 -0.175 3.339", "H -0.439 -2.097 -1.565", "H -2.832 -3.340 0.332", "H 2.695 2.305 0.979", "H 1.338 3.018 0.842", "H -1.811 1.212 -3.280", "H -2.141 0.914 -1.787", "H -1.864 1.168 0.446", "H -1.021 2.471 0.409"], "the products' complex": ["O -2.129 -1.246 -0.259", "Cd -0.493 -0.247 1.115", "O -2.103 0.902 2.392", "O 1.261 0.531 2.463", "Se 3.318 1.322 -0.040", "O -1.206 0.157 -2.386", "P -0.466 1.346 -1.834", "O -1.129 2.624 -2.539", "O 1.034 1.353 -2.364", "O -0.478 1.515 -0.333", "O 0.323 -2.106 -2.423", "O -0.856 -2.011 2.636", "O 1.223 -1.374 0.034", "H -3.022 -0.981 0.013", "H -1.975 0.788 3.348", "H -2.058 1.860 2.243", "H 1.992 0.746 1.830", "H 1.048 1.371 2.900", "H 4.295 0.261 -0.349", "H 1.002 -2.053 -3.112", "H -0.745 3.476 -2.269", "H 1.744 1.283 -1.657", "H -0.232 -1.297 -2.543", "H -1.959 -0.778 -1.117", "H -1.218 -2.795 2.192", "H -0.023 -2.312 3.035", "H 1.899 -0.670 -0.098", "H 0.954 -1.665 -0.877"], "saddle 2": ["O -1.197 2.286 0.679", "Cd 0.670 1.255 -0.466", "O -1.112 0.745 -1.860", "O 1.909 0.258 -2.333", "Se 2.259 1.205 1.583", "O -0.448 -3.650 -1.262", "P -0.425 -2.292 -0.408", "O -0.439 -2.851 1.085", "O -1.719 -1.585 -0.729", "O 0.836 -1.509 -0.652", "O -2.442 0.019 1.442", "O -0.135 -0.857 2.823", "O 0.872 3.299 -1.689", "H -0.873 2.707 1.490", "H -0.791 0.585 -2.761", "H -1.430 -0.142 -1.530", "H 1.651 -0.611 -1.940", "H 2.866 0.331 -2.194", "H 3.082 0.108 1.044", "H 0.362 -4.181 -1.188", "H -0.288 -2.142 1.777", "H 0.037 -1.058 3.756", "H -2.297 -0.553 0.652", "H -1.728 1.501 0.989", "H 0.597 -0.260 2.536", "H -1.748 -0.281 2.066", "H 1.726 3.729 -1.518", "H 0.207 3.943 -1.394"], "intermediate 1": ["O -2.060 -1.953 0.440", "Cd -0.017 -1.476 -0.801", "O -1.161 0.232 -1.840", "O 0.826 2.063 -1.272", "Se 0.685 -3.768 -1.728", "O 0.019 2.065 1.232", "P -0.302 0.640 1.846", "O 0.530 -0.416 1.140", "O -1.779 0.369 1.896", "O 0.175 0.779 3.366", "O -3.242 1.053 -0.302", "O 2.086 -0.299 -1.515", "O 3.229 -0.507 0.922", "H -2.834 -1.881 -0.141", "H -1.961 0.511 -1.319", "H -0.565 1.013 -1.809", "H 1.213 2.860 -1.663", "H 1.458 1.319 -1.435", "H -0.567 -4.429 -1.314", "H 0.349 2.073 0.280", "H 1.122 0.971 3.473", "H 3.553 -1.380 1.191", "H -2.771 0.917 0.556", "H -3.373 2.011 -0.374", "H 2.529 -0.668 -2.295", "H 2.695 -0.438 -0.745", "H -2.112 -1.169 1.038", "H 2.274 -0.494 1.177"], "saddle 3": ["O 0.438 0.180 3.066", "Cd 0.721 0.183 0.664", "O -1.334 1.496 0.931", "O 0.670 1.134 -1.477", "Se 2.019 -2.081 -1.379", "O -0.810 -1.509 0.695", "P -1.885 -1.601 -0.364", "O -1.212 -1.989 -1.756", "O -2.874 -2.818 -0.040", "O -2.765 -0.395 -0.534", "O 1.699 2.324 1.164", "O -1.849 1.321 -2.446", "O 2.840 -0.611 1.406", "H 0.819 -0.620 3.462", "H -1.275 2.318 0.421", "H -1.990 0.942 0.446", "H -0.255 1.246 -1.830", "H 1.068 0.443 -2.033", "H 2.599 -1.201 -2.412", "H -0.505 0.146 3.293", "H -0.209 -1.998 -1.724", "H -2.426 -3.670 0.103", "H 2.226 2.296 1.979", "H 2.322 2.599 0.472", "H -2.262 2.187 -2.307", "H -2.288 0.717 -1.797", "H 3.495 0.106 1.397", "H 3.023 -1.146 0.598"], "intermediate 2": ["O 1.072 -1.392 1.556", "Cd -0.103 -1.698 -0.387", "O 2.078 -2.131 -1.266", "O 0.053 0.072 -1.871", "Se -1.907 -3.476 -0.785", "O -0.475 0.347 2.858", "P -1.266 1.109 1.836", "O -0.653 2.304 1.171", "O -1.713 0.019 0.737", "O -2.648 1.640 2.471", "O -2.609 0.916 -1.611", "O 3.102 -0.082 0.252", "O 1.428 1.935 -0.454", "H 1.890 -0.912 1.288", "H 2.628 -1.447 -0.814", "H 2.417 -2.983 -0.949", "H -0.853 0.443 -1.944", "H 0.592 0.791 -1.452", "H -1.126 -4.160 -1.831", "H 0.557 -0.760 2.130", "H -2.880 1.844 -1.694", "H -2.141 0.402 -0.078", "H -3.122 0.971 2.993", "H -3.312 0.399 -2.037", "H 2.609 0.743 0.015", "H 3.994 0.189 0.511", "H 1.701 2.784 -0.833", "H 0.689 2.133 0.187"], "intermediate 3": ["O -1.331 2.783 -0.177", "Cd 0.489 1.254 -0.423", "O 1.470 3.423 -0.834", "O -0.736 0.782 -2.372", "Se 2.715 -0.107 -0.627", "O -1.683 0.709 3.212", "P -0.531 0.215 2.215", "O 0.443 1.355 2.082", "O -1.096 -0.217 0.874", "O 0.075 -1.029 2.988", "O 1.444 -2.563 1.371", "O -0.813 -2.622 -0.235", "O -0.340 -1.842 -2.809", "H -1.273 3.205 0.695", "H 2.428 3.379 -0.682", "H 1.149 4.105 -0.221", "H -0.400 1.296 -3.122", "H -0.574 -0.175 -2.606", "H 2.309 -0.791 -1.867", "H -2.376 0.050 3.390", "H -2.160 2.278 -0.149", "H 0.640 -1.637 2.401", "H 0.691 -2.801 0.781", "H 1.947 -1.908 0.835", "H -1.573 -3.197 -0.060", "H -1.014 -1.751 0.206", "H -0.505 -2.196 -1.899", "H 0.604 -1.998 -2.968"], "saddle 4": ["O -2.722 0.221 -0.400", "Cd -0.958 -0.921 0.746", "O -1.784 -2.835 -0.163", "O 2.447 2.806 0.549", "Se -0.916 0.076 3.117", "O 2.869 0.275 -0.217", "P 1.748 -0.638 -0.613", "O 0.397 0.119 -0.899", "O 1.378 -1.756 0.355", "O 2.204 -1.290 -2.018", "O 0.509 -4.141 -0.505", "O -1.966 2.501 0.953", "O 0.149 2.509 -0.691", "H -2.669 1.119 0.000", "H -1.006 -3.421 -0.392", "H -2.241 -2.654 -0.999", "H 2.683 1.874 0.284", "H -1.699 1.990 1.752", "H 0.510 0.430 2.998", "H 3.094 3.375 0.105", "H 1.583 -1.955 -2.360", "H -0.617 2.622 -0.062", "H 0.959 -3.299 -0.228", "H 0.793 -4.295 -1.419", "H 0.289 1.335 -0.823", "H -2.423 3.293 1.276", "H -3.593 -0.124 -0.146", "H 0.983 2.785 -0.200"]}, "run_times": ["search by a learned potential (OrbMol-v2) plus a model of solvation (28 atoms): 696 s on 32 vCPUs (AMD EPYC).", "convergence of saddles, with the descents to their ends, by B3LYP-D4 in C-PCM water, in PySCF, 13 runs (28 atoms): 279 to 2,907 s each on 16 vCPUs (AMD EPYC, Intel Xeon).", "relaxation of the lowest candidates by B3LYP-D4 in C-PCM water, in PySCF, 10 runs (28 atoms): 161 to 1,818 s each on 16 vCPUs (AMD EPYC, Intel Xeon).", "search by a learned potential (OrbMol-v2) plus a model of solvation, 8 runs (11 to 28 atoms): 93 to 3,478 s each on 16 vCPUs (AMD EPYC, Intel Xeon).", "vibrations by B3LYP-D4 in C-PCM water, in PySCF, 13 runs (28 atoms): 607 to 1,576 s each on 32 vCPUs (AMD EPYC, Intel Xeon).", "def2-TZVPD single points in PySCF, in four functionals in SMD water, and in ωB97M-V also in C-PCM and a vacuum, 17 runs (28 atoms): 802 to 1,035 s each on 8 vCPUs (AMD EPYC, Intel Xeon).", "relaxation of the lowest candidates by B3LYP-D4 in C-PCM water, in PySCF, 6 runs (3 to 17 atoms): 12 to 311 s each on 4 vCPUs (AMD EPYC, Intel Xeon).", "vibrations by B3LYP-D4 in C-PCM water, in PySCF, 3 runs (3 to 11 atoms): 7 to 289 s each on 4 vCPUs (AMD EPYC).", "vibrations by B3LYP-D4 in C-PCM water, in PySCF, 3 runs (16 to 17 atoms): 212 to 347 s each on 16 vCPUs (AMD EPYC).", "def2-TZVPD single points in PySCF, in four functionals in SMD water, and in ωB97M-V also in C-PCM and a vacuum, 6 runs (3 to 17 atoms): 17 to 370 s each on 4 vCPUs (AMD EPYC, Intel Xeon).", "search by a learned potential (OrbMol-v2) plus a model of solvation, 2 runs (3 to 8 atoms): 13 to 161 s each on 4 vCPUs (AMD EPYC).", "relaxation of the lowest candidates by B3LYP-D4 in C-PCM water, in PySCF, 5 runs (16 atoms): 88 to 429 s each on 8 vCPUs (AMD EPYC)."]}